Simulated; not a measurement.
{"formula": "MgRhP", "space_group": "P-62m", "property": "optical response and colour of a metal", "method": {"name": "r²SCAN", "program": "dft", "known_error": "In our tests on 21 metals, its reflectance near 633 nm missed the measured one by 4 percentage points in the median, but by 19 to 28 in copper, TiN and AuAl₂, and in an earlier test by 38 in VN."}, "notes": ["The spectrum is that of independent particles, without local fields or spin–orbit coupling. The free electrons' damping isn't calculated, but taken as 0.1 eV. The transitions between bands are smeared by 0.1 eV, and their lifetimes, which would smooth peaks and dips, are left out.", "A reflectance is a flat surface's at normal incidence, and the colour is that of its mirror reflection in daylight. They and ε are means over polarisations. The film is free-standing and has that mean ε, and the sunlight is AM1.5G. The sphere is far smaller than the wavelength, and a value for a range is a mean over photon energy. The dip is the lowest clear local minimum from 390 to 750 nm, and its place is only rough.", "The lowest plasmon is taken as the first energy at which ε₁ rises through zero with an ε₂ under 2, or under 5 if that zero is sharp. The strongest peak of energy loss can lie far higher. Over 8 eV ε₁ often grazes zero, so the plasmon can be many eV wide, and another zero could have counted. Its energy hasn't been tested against measurement."], "caution": "Some of these results are doubtful; see the notes after them.", "structure": {"cell": {"a": 6.381, "c": 3.711}, "sites": [["Mg", "3f", 0.4166, 0, 0], ["Rh", "3g", 0.7554, 0, 0.5], ["P", "1a", 0, 0, 0], ["P", "2d", "1/3", "2/3", 0.5]], "relaxed_in": "r²SCAN", "starting_structure": "a calculated one from the Alexandria database"}, "values": {"unscreened_plasma_energy_of_free_electrons_eV": 4.37, "least_unscreened_plasma_energy_over_polarisations_eV": 1.69, "polarisation_of_plasmon_and_onset": "along c", "lowest_plasmon_eV": 19.29, "interband_onset_eV": null, "reflectance_percent": {"450 nm": 36, "550 nm": 46, "633 nm": 55, "650 nm": 56}, "permittivity_at_633_nm": {"ε1": 2.6, "ε2": 14}, "dip_in_reflectance": {"wavelength_nm": 480, "reflectance_percent": 34}, "interband_ε2": {"0.5 eV": 13, "0.75 eV": 7.8, "1 eV": 11, "1.25 eV": 16, "1.5 eV": 18, "2 eV": 14, "3 eV": 12, "5 eV": 8.1}, "colour_CIELAB": {"L*": 74, "a*": 6, "b*": 13, "C*": 14}, "sunlight_absorbed_by_an_opaque_piece_percent": 46, "daylight_through_a_10_nm_film_percent": 37, "width_of_hyperbolic_range_eV": 0.77, "absorption_of_a_small_sphere_in_water_um2_per_um3": {"400 to 700 nm": 20, "700 to 1350 nm": 3.8}, "mean_interband_ε2_from_800_to_2500_nm": 13}, "ground_state": {"method": "r²SCAN", "program": "dft", "energy_above_hull_meV_per_atom": 26, "magnetic_order": "none"}, "notes_on_the_results": {"notes": ["The free electrons' plasma energy is 4.37 eV (1.7 across c and 7.2 along c). The plasmon is given for light polarised along c, where the crystal conducts best. That polarisation's ε₁ first rises through zero at 2.60 eV, but with an ε₂ of 3.5 that is too damped to count as a plasmon. With such a loss a zero counts only if its width is under a fifth of its energy, and this one's width is 0.77 eV. The lowest zero that is sharp, or has little loss, is the plasmon at 19.29 eV.", "Up to 8 eV, the mean ε₂ of the transitions between bands has local peaks of 18 at 1.5 eV, 13 at 2.9 eV and 10 at 5.6 eV. For light polarised along c, the ε₂ of the transitions between bands is already over 1 at 0.3 eV, the lowest energy that is looked at, so no onset is given. A clear window, in which it stays under 1 just above the plasmon, is looked for only where the plasmon lies under 5 eV.", "At 633 nm, by axis, ε is 7.4 + 19i across c and −7.0 + 4.7i along c. Depending on the polarisation, it reflects 48% across c and 69% along c, a contrast of 21 points.", "Between 0.5 and 5 eV, a small sphere of it in water absorbs with its most prominent peak at 2.28 eV, where its cross-section for each volume is 29 μm² per μm³ and ε is −2.9 + 3.8i for the polarisation that absorbs most. By 5 eV that cross-section has risen further, to 38. The sphere's plasmon needs ε₁ near −3.5 and a small ε₂.", "From 0.51 eV to 1.28 eV the crystal is hyperbolic: ε₁ is negative for one polarisation and positive for another, and in both larger in size than ε₂. The loss matters least at 0.76 eV, where ε is 22 + 9.2i across c and −86 + 18i along c. Its lower end is set by the positive ε₁, and just beyond it ε is 12 + 12i across c. Its upper end is set by the positive ε₁, and just beyond it ε is 21 + 22i across c.", "Its free electrons move almost only along one direction. Such a metal often opens a gap by a Peierls distortion, which needs a larger cell or less symmetry than the relaxation allows.", "The remaining notes are on the crystal's structure and ground state.", "Learned potentials relaxed some other structures of this formula and put them higher, and DFT didn't calculate them, so one may still be lower."]}, "run_times": {"this_property": ["r²SCAN single point with independent-particle optics (9 atoms, 588 k-points, 106 bands, k·p interpolation between the k-points): 74 s on 4 vCPUs (AMD EPYC)."]}}